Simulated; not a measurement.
{"formula": "YPdAs", "space_group": "Pnma", "property": "band gap", "method": {"name": "HSE06, without phonons or spin–orbit coupling", "program": "dft", "known_error": "In our tests HSE06 closed several narrow gaps, of up to 0.3 eV, and an optical one of 0.75 eV. A zero can also be false where the real crystal has a lower symmetry."}, "caution": "The crystal's structure or ground state is in some doubt; see the notes after the results.", "structure": {"cell": {"a": 7.071, "b": 4.122, "c": 7.917}, "sites": [["Y", "4c", 0.0307, 0.25, 0.1923], ["Pd", "4c", 0.1445, 0.25, 0.5627], ["As", "4c", 0.2488, 0.25, 0.8802]], "relaxed_in": "r²SCAN", "starting_structure": "a calculated one from the Alexandria database"}, "values": {"band_gap_eV": 0.0}, "ground_state": {"method": "r²SCAN", "program": "dft", "energy_above_hull_meV_per_atom": 0, "band_gap_eV": 0.0, "magnetic_order": "none"}, "notes_on_the_results": {"notes": ["The bands touch, cross or nearly do, so any gap is under 0.05 eV.", "The band edges aren't followed once the gap has closed, so how far the bands overlap or have crossed is unknown.", "The remaining notes are on the crystal's structure and ground state.", "The ground state's bands, in r²SCAN, touch or overlap only slightly, and that functional can close a real gap."]}, "run_times": {"this_property": ["HSE06 single point with band energies, 3 runs (12 atoms, 72 k-points): from 49 s (bands at 9 k-points) to 69 s (bands at 10 k-points) on 16 vCPUs (AMD EPYC), summing to 2.9 min."]}}